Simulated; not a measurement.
{"formula": "K2HfTeSe2", "space_group": "Cmcm", "property": "electric field gradients and quadrupole couplings", "method": {"name": "r²SCAN+rVV10", "program": "dft", "known_error": "In our tests on 74 crystals, 83 quadrupole couplings of various elements lay typically 10% from the measured ones, and within 25% four times in five, though small ones can be far off."}, "notes": ["The gradients are for atoms at rest. Vzz is the tensor's principal value of largest size. A coupling is the size of eQVzz/h, for the isotope's tabulated quadrupole moment Q (Stone, IAEA, INDC(NDS)-0833, 2021).", "Spin–orbit coupling is left out, which can move the gradients at and beside Hf and Te. In our tests it moved some heavy elements' by next to nothing, and Bi's in Bi₂Se₃ by over half.", "The remaining notes are on the crystal's structure and ground state.", "The gap in r²SCAN+rVV10 is typically 20 to 30% too narrow, by our tests."], "caution": "Some of these results are doubtful; see the notes after them.", "values": {"sites": {"K": {"Vzz_1e21_V_per_m2": 1.25, "asymmetry": 0.94, "Vzz_axis": "at 51° to its shortest bond (to Se)", "isotope": "39K", "quadrupole_coupling_size_MHz": 1.83, "highest_NQR_line_MHz": 1.04}, "Hf": {"Vzz_1e21_V_per_m2": 14.1, "asymmetry": 0.54, "isotope": "177Hf", "quadrupole_coupling_size_MHz": 1151, "highest_NQR_line_MHz": 239}, "Te": {"Vzz_1e21_V_per_m2": -1.6, "asymmetry": 0.67}, "Se": {"Vzz_1e21_V_per_m2": 0.47, "asymmetry": 0.13}}}, "structure": {"cell": {"a": 12.028, "b": 9.294, "c": 7.048}, "sites": [["K", "8g", 0.1653, 0.1837, 0.25], ["Hf", "4c", 0, 0.5779, 0.25], ["Te", "4c", 0, 0.8655, 0.25], ["Se", "8e", 0.35, 0, 0]], "relaxed_in": "r²SCAN+rVV10", "starting_structure": "a guess, made by putting other elements into another crystal's structure, and relaxing or resizing it with learned potentials"}, "ground_state": {"method": "r²SCAN+rVV10", "program": "dft", "energy_above_hull_meV_per_atom": 0, "magnetic_order": "none"}, "notes_on_the_results": {"notes": ["Where the asymmetry is near 1, Vzz's sign and axis say little.", "The remaining notes are on the crystal's structure and ground state.", "The crystal's relaxation began in space group C2/c with 12 atoms in the primitive cell, and ended within 0.03 Å of the higher symmetry of space group Cmcm."]}, "run_times": {"this_property": ["r²SCAN+rVV10 single point with electric field gradients (12 atoms, 90 k-points): 14 s on 16 vCPUs (Intel Xeon)."]}}